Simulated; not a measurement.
{"formula": "Bi2O2(TeO3)", "space_group": "Aem2", "property": "vacancy", "of": {"defect": "O vacancy", "site": ["O", "8d", 0.2965, 0.1593, 0.7682], "charge": 0}, "method": {"name": "r²SCAN+rVV10 supercell, relaxed in a fixed cell", "program": "dft", "known_error": "In 25 pure metals the vacancy's energy was 0.3 eV from the measured one on average and up to 1.1 eV off, and O's in twelve oxides 0.8 eV and up to 1.9; no alloy or metallic compound was checked, and of magnetic compounds only two oxides, whose O vacancies were 0.3 and 0.9 eV too high."}, "notes": ["It is in a supercell of 96 atoms that repeats every 11.5 Å.", "In the compound the chemical potential of O is at most its element's, and wherever it is lower, the vacancy costs less by as much.", "Only the neutral defect was calculated, though in a crystal with a gap a charged one may cost less.", "An element's sites are numbered in the order in which the structure lists them.", "The values leave out spin–orbit coupling.", "The remaining notes are on the crystal's structure and ground state.", "Without spin–orbit coupling, a wide gap in r²SCAN+rVV10 of an oxide of Bi is typically within about 10% of the measured edge of absorption."], "structure": {"cell": {"a": 11.542, "b": 16.442, "c": 5.497}, "sites": [["Bi", "4c", 0.1208, 0.25, 0], ["Bi", "4c", 0.3763, 0.25, 0.4822], ["Bi", "8d", 0.1088, 0.085, 0.4682], ["Te", "8d", 0.3685, 0.0797, 0.9602], ["O", "4a", 0, 0, 0.2671], ["O", "4c", 0.2095, 0.25, 0.3492], ["O", "8d", 0.0186, 0.1606, 0.1884], ["O", "8d", 0.2349, 0.0454, 0.1216], ["O", "8d", 0.2965, 0.1593, 0.7682], ["O", "8d", 0.4336, 0.1449, 0.2061]], "relaxed_in": "r²SCAN+rVV10", "starting_structure": "a measured one from the Crystallography Open Database"}, "values": {"formation_energy_with_its_atom_put_in_its_element_eV": 2.74, "the_same_with_no_atom_moved_eV": 3.07, "element_as": "O₂ molecules", "change_of_net_moment_muB": 0.0}, "ground_state": {"method": "r²SCAN+rVV10", "program": "dft", "energy_above_hull_meV_per_atom": 0, "magnetic_order": "none"}, "notes_on_the_results": {"notes": ["Of the sites that DFT relaxed, the cheapest is O5.", "Relaxing moves the nearest atom, Te, by 0.05 Å inwards. The distances that shorten by 0.4 Å or more, to under 3.6 Å, are 1 O–Te from 3.17 to 2.51 Å and 1 O–O from 3.53 to 3.06 Å.", "The crystal's gap in r²SCAN+rVV10 is 2.48 eV, and the vacancy leaves 2.0 electrons in it, about 0.9 eV above the valence band.", "A learned potential (PET-OMat) gave DFT its first guesses. It also pushed the atoms around this vacancy to look for other minima, and the lowest that it reached in that way led DFT to a higher form. From the undistorted crystal, DFT reached the same energy. Also relaxed: O4 from its first guess, at the same energy (its largest move is Te's 0.30 Å and its highest filled level lies about 0.9 eV above the valence band); O5 from a pushed guess, 0.05 eV higher (its largest move is O's 0.93 Å, its shortest new contact is Bi–O at 2.65 Å and its highest filled level lies about 0.9 eV above the valence band); O4 from a pushed guess, 0.05 eV higher (its largest move is O's 2.21 Å, its shortest new contact is Bi–O at 2.52 Å and its highest filled level lies about 0.9 eV above the valence band); O6 from its first guess, 0.08 eV higher; O6 from a pushed guess, 0.42 eV higher; O2, 0.69 eV higher; O1, 1.03 eV higher; O3, 1.10 eV higher."]}, "run_times": {"this_property": ["The learned potential PET-OMat, relaxations of a supercell with a vacancy (95 atoms, 6 defect positions): 4.9 min on 16 vCPUs (Intel Xeon).", "r²SCAN+rVV10 relaxation in a fixed cell, 13 runs (4 k-points): from 52 s (96 atoms, 6 steps) to 1.7 min (95 atoms, 9 steps) on 16 vCPUs, summing to 15 min.", "r²SCAN+rVV10 single point, 36 runs: from 19 s (32 atoms, 48 k-points) to 1.7 min (95 atoms, 16 k-points) on 16 vCPUs (AMD EPYC), summing to 30 min.", "Together these used 14 vCPU-hours.", "Its runs, timed or not, include those on the perfect crystal, but not any shared ones behind its element's energy."]}}